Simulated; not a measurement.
{"material": "amorphous In₀.₈Ta₀.₂O₁.₇ on AlGaAs₂", "family": "amorphous insulators on silicon, germanium and other cubic channels", "design": {"channel": "AlGaAs2", "host": "In", "guest": "Ta", "share": 0.2, "nitrogen": 0}, "what": "one periodic stack of amorphous In₀.₈Ta₀.₂O₁.₇ and AlGaAs₂(001), with two interfaces", "formula": "Al24Ga24In40Ta10As40O97", "method": "A stack is periodic, with two abrupt interfaces on AlGaAs₂(001), and has no native oxide, interlayer, hydrogen or fixed charge. Both of the channel's faces end in Al and Ga. The insulator has just enough extra anions to take the electrons of the faces' cut bonds. The channel is an unstrained, ordered cell of eight atoms, and not a random alloy. The insulator was melted and quenched between the faces by the learned potential PET-MAD, with every mass set to 25 u, under restraints that keep the channel whole, its back bonds free of anions, the anions apart and the film unpolarised. Then r²SCAN relaxed it for up to about eight steps at one k-point, with the channel's inner planes held, and lined up the two sides by the potentials at their atoms. The insulator's edges are medians over 6 cells of the glass alone, which PET-MAD quenched and r²SCAN relaxed. They are from PBE0 with 1/ε∞ of exact exchange, in one snapshot of PET-MAD's zero-point and 300 K vibrations. The channel's edges are HSE06's at r²SCAN's lattice, with the valence edge raised as spin–orbit coupling raises r²SCAN's. The code is our DFT code, but for the channel's lattice and spin–orbit shift and the glass's ε∞, which are VASP's.", "check_against_measurements": {"summary": "This method failed its check, against internal photoemission from one group on 12 channels and photoemission from seven groups on silicon. Between channels, a change in the insulator's conduction edge over the channel's valence edge was 0.68 eV off (root mean square), where 0.5 was allowed and predicting no change gives 0.70. A change of insulator was 0.69 eV off for electrons, against 0.64, and 0.87 for holes, against 0.92. Without silica, both were about twice as far off as predicting no change. Against internal photoemission, the conduction edges of insulators other than silica lay 0.5 eV too low on silicon, on average, and 0.5 eV too high on germanium. Barriers for holes were 0.7 eV too high on average, and Al₂O₃'s and HfO₂'s on silicon 0.9 to 2.3 eV too high. Nine of the alloy channels weren't compared, SiGe among them. The channel's gap, which the barrier for electrons subtracts, is unchecked, as are the density, the permittivity and the bonds.", "properties": {}}, "caveats": ["The potential feels no long-range field, and it sets where the ions near the interface end up, and so the interface's dipole. Melting eight pairs again in r²SCAN moved their mean barriers by up to 0.7 eV, and the standard errors leave that out.", "A stack has a gap if r²SCAN gives it over 0.3 eV at its one k-point. The others are averaged in, and the mean is unsound if they are the majority.", "By our own rule, a cell is partly crystallised if its cations' strongest Bragg peak is over half a perfect crystal's. Glassy ones have 0.15 to 0.4 of it, and some lie between.", "The hybrid's gaps of these glasses can miss those of real films by about 2 eV either way. Silica's is 9.9 eV against a measured 8.9 (Afanas'ev and Stesmans, 2000)."], "this_stack": {"electron_barrier_ev": null, "hole_barrier_ev": null, "r2scan_gap_at_one_k_point_ev": 0.048}, "mean_of_all_stacks": {"electron_barrier_ev": null, "hole_barrier_ev": null, "percent_with_a_gap": 40.0}, "partly_crystallised": false, "strongest_bragg_peak_of_the_cations": 0.255, "mean_atom_of_the_channel_faces": {"bonds_to_insulator_anions": 2.25, "bonds_to_insulator_cations": 0.0, "bonds_along_the_face": 0.0, "share_with_under_four_bonds": 0.0}, "largest_force_left_ev_angstrom": 0.108, "quench_ps": 13.8, "structure_from_learned_potential": {"lattice_angstrom": [[11.347, 0.0, 0.0], [0.0, 11.347, 0.0], [0.0, 0.0, 32.119]], "sites_fractional": [["Al", 0.0147, 0.9937, 0.4361], ["Ga", 0.2126, 0.2028, 0.4388], ["Al", 0.0112, 0.5189, 0.4409], ["Ga", 0.2139, 0.728, 0.4459], ["Al", 0.5166, 0.9972, 0.4413], ["Ga", 0.7149, 0.2223, 0.4365], ["Al", 0.5172, 0.5274, 0.4546], ["Ga", 0.7965, 0.7826, 0.4504], ["As", 0.1214, 0.369, 0.3989], ["As", 0.3754, 0.1161, 0.3985], ["As", 0.1295, 0.8656, 0.393], ["As", 0.3714, 0.6216, 0.4049], ["As", 0.6151, 0.3843, 0.4017], ["As", 0.8733, 0.1217, 0.3973], ["As", 0.6357, 0.8671, 0.398], ["As", 0.8769, 0.6324, 0.3978], ["Al", 0.9964, 0.2504, 0.3537], ["Ga", 0.2535, 0.9973, 0.3526], ["Al", 0.998, 0.7473, 0.3517], ["Ga", 0.252, 0.4971, 0.3565], ["Al", 0.4967, 0.252, 0.3554], ["Ga", 0.7476, 0.9964, 0.3534], ["Al", 0.4987, 0.7472, 0.3569], ["Ga", 0.7497, 0.5013, 0.3559], ["As", 0.1246, 0.125, 0.3091], ["As", 0.3754, 0.375, 0.3091], ["As", 0.1246, 0.625, 0.3091], ["As", 0.3754, 0.875, 0.3091], ["As", 0.6246, 0.125, 0.3091], ["As", 0.8754, 0.375, 0.3091], ["As", 0.6246, 0.625, 0.3091], ["As", 0.8754, 0.875, 0.3091], ["Al", 0.0, 0.0, 0.265], ["Ga", 0.25, 0.25, 0.265], ["Al", 0.0, 0.5, 0.265], ["Ga", 0.25, 0.75, 0.265], ["Al", 0.5, 0.0, 0.265], ["Ga", 0.75, 0.25, 0.265], ["Al", 0.5, 0.5, 0.265], ["Ga", 0.75, 0.75, 0.265], ["As", 0.1246, 0.375, 0.2208], ["As", 0.3754, 0.125, 0.2208], ["As", 0.1246, 0.875, 0.2208], ["As", 0.3754, 0.625, 0.2208], ["As", 0.6246, 0.375, 0.2208], ["As", 0.8754, 0.125, 0.2208], ["As", 0.6246, 0.875, 0.2208], ["As", 0.8754, 0.625, 0.2208], ["Al", 0.0, 0.25, 0.1766], ["Ga", 0.25, 0.0, 0.1766], ["Al", 0.0, 0.75, 0.1766], ["Ga", 0.25, 0.5, 0.1766], ["Al", 0.5, 0.25, 0.1766], ["Ga", 0.75, 0.0, 0.1766], ["Al", 0.5, 0.75, 0.1766], ["Ga", 0.75, 0.5, 0.1766], ["As", 0.1246, 0.125, 0.1325], ["As", 0.3754, 0.375, 0.1325], ["As", 0.1246, 0.625, 0.1325], ["As", 0.3754, 0.875, 0.1325], ["As", 0.6246, 0.125, 0.1325], ["As", 0.8754, 0.375, 0.1325], ["As", 0.6246, 0.625, 0.1325], ["As", 0.8754, 0.875, 0.1325], ["Al", 0.9997, 0.003, 0.0895], ["Ga", 0.251, 0.2539, 0.0843], ["Al", 0.9944, 0.5069, 0.0862], ["Ga", 0.2474, 0.755, 0.0889], ["Al", 0.4987, 0.0042, 0.0875], ["Ga", 0.7516, 0.2475, 0.0877], ["Al", 0.5023, 0.4945, 0.0854], ["Ga", 0.7493, 0.7473, 0.0866], ["As", 0.1215, 0.3939, 0.0388], ["As", 0.3787, 0.1249, 0.0394], ["As", 0.1095, 0.8659, 0.0485], ["As", 0.3797, 0.6374, 0.0424], ["As", 0.6148, 0.3526, 0.0431], ["As", 0.8976, 0.1433, 0.0467], ["As", 0.6287, 0.8809, 0.043], ["As", 0.8697, 0.6285, 0.0386], ["Al", 0.9986, 0.3111, 0.9811], ["Ga", 0.2488, 0.9736, 0.007], ["Al", 0.9563, 0.7612, 0.9809], ["Ga", 0.2089, 0.5729, 0.0002], ["Al", 0.5347, 0.1897, 0.9831], ["Ga", 0.7832, 0.003, 0.0084], ["Al", 0.4785, 0.7841, 0.9974], ["Ga", 0.7539, 0.4687, 0.0033], ["O", 0.8088, 0.5696, 0.6112], ["In", 0.5796, 0.3915, 0.5475], ["In", 0.71, 0.7481, 0.7329], ["O", 0.4362, 0.1087, 0.9472], ["In", 0.6834, 0.9011, 0.5957], ["In", 0.6139, 0.4279, 0.9086], ["In", 0.6819, 0.0827, 0.52], ["O", 0.9617, 0.7432, 0.5625], ["O", 0.0102, 0.5478, 0.7763], ["O", 0.1189, 0.0794, 0.4621], ["O", 0.8503, 0.3557, 0.976], ["O", 0.3541, 0.8641, 0.9769], ["Ta", 0.0414, 0.3878, 0.6004], ["O", 0.1113, 0.6291, 0.8849], ["O", 0.5296, 0.4841, 0.7054], ["O", 0.4487, 0.7723, 0.5562], ["In", 0.3061, 0.3767, 0.5261], ["In", 0.5345, 0.9245, 0.7734], ["In", 0.3159, 0.1451, 0.764], ["O", 0.7052, 0.7374, 0.5634], ["O", 0.1543, 0.0002, 0.9596], ["In", 0.6419, 0.5192, 0.6463], ["In", 0.4644, 0.5888, 0.7517], ["In", 0.8639, 0.6855, 0.6554], ["O", 0.3219, 0.5231, 0.7832], ["O", 0.5691, 0.5518, 0.803], ["In", 0.0558, 0.8631, 0.6054], ["In", 0.3888, 0.2571, 0.9111], ["In", 0.095, 0.2261, 0.8329], ["Ta", 0.8793, 0.4715, 0.7466], ["O", 0.3948, 0.0081, 0.8028], ["O", 0.2182, 0.7856, 0.5009], ["O", 0.083, 0.397, 0.9446], ["O", 0.8785, 0.5372, 0.6958], ["O", 0.368, 0.6311, 0.647], ["O", 0.7232, 0.8899, 0.4933], ["In", 0.5179, 0.1442, 0.8354], ["O", 0.9811, 0.1746, 0.9531], ["O", 0.1946, 0.7291, 0.5946], ["O", 0.9092, 0.9179, 0.9748], ["O", 0.1229, 0.8733, 0.7482], ["O", 0.8632, 0.006, 0.8066], ["In", 0.1829, 0.9534, 0.696], ["Ta", 0.6924, 0.642, 0.8265], ["O", 0.046, 0.8625, 0.9017], ["O", 0.1306, 0.51, 0.6303], ["O", 0.1096, 0.61, 0.4678], ["O", 0.5164, 0.3222, 0.8618], ["O", 0.6711, 0.6857, 0.6732], ["In", 0.1399, 0.127, 0.5304], ["O", 0.4706, 0.44, 0.4967], ["O", 0.8026, 0.0122, 0.5628], ["O", 0.6445, 0.2243, 0.5677], ["Ta", 0.5841, 0.0522, 0.6834], ["In", 0.3366, 0.8987, 0.5295], ["In", 0.7973, 0.2005, 0.9376], ["O", 0.6068, 0.112, 0.4608], ["O", 0.7492, 0.471, 0.5346], ["O", 0.6479, 0.0613, 0.8012], ["O", 0.8381, 0.862, 0.6343], ["O", 0.8842, 0.3215, 0.5824], ["O", 0.5575, 0.7907, 0.9489], ["O", 0.8368, 0.5643, 0.8473], ["O", 0.5754, 0.0073, 0.8777], ["In", 0.9492, 0.7184, 0.8728], ["In", 0.7973, 0.1532, 0.773], ["In", 0.4559, 0.7825, 0.6706], ["O", 0.4652, 0.261, 0.775], ["In", 0.7574, 0.2355, 0.6189], ["O", 0.7778, 0.6017, 0.7693], ["O", 0.3382, 0.1669, 0.8584], ["O", 0.1045, 0.7014, 0.9771], ["O", 0.3172, 0.8682, 0.8895], ["In", 0.4565, 0.1364, 0.5825], ["O", 0.2979, 0.054, 0.5593], ["O", 0.0583, 0.97, 0.5535], ["O", 0.2968, 0.4008, 0.8815], ["O", 0.9864, 0.2206, 0.5171], ["O", 0.2624, 0.5397, 0.546], ["O", 0.6561, 0.158, 0.723], ["O", 0.5179, 0.3205, 0.9507], ["Ta", 0.1921, 0.6519, 0.6532], ["O", 0.0444, 0.7367, 0.656], ["O", 0.2737, 0.8217, 0.6695], ["O", 0.1708, 0.6088, 0.7125], ["O", 0.7065, 0.934, 0.714], ["O", 0.5548, 0.9948, 0.5585], ["O", 0.9845, 0.5045, 0.5539], ["O", 0.7576, 0.0727, 0.6522], ["In", 0.4647, 0.9392, 0.9238], ["O", 0.8839, 0.6979, 0.9364], ["In", 0.3912, 0.618, 0.5809], ["O", 0.4211, 0.3075, 0.5685], ["O", 0.4581, 0.0079, 0.7191], ["O", 0.7598, 0.7795, 0.8669], ["In", 0.118, 0.6519, 0.5347], ["O", 0.7657, 0.3491, 0.7572], ["O", 0.9147, 0.0896, 0.7226], ["O", 0.0261, 0.9817, 0.6605], ["O", 0.9315, 0.4287, 0.4736], ["O", 0.6174, 0.5964, 0.8787], ["O", 0.0175, 0.3591, 0.7354], ["O", 0.208, 0.1295, 0.7106], ["In", 0.0256, 0.947, 0.7969], ["Ta", 0.0153, 0.0161, 0.928], ["In", 0.7456, 0.9647, 0.855], ["In", 0.0352, 0.7153, 0.7493], ["O", 0.9982, 0.7739, 0.8124], ["In", 0.1657, 0.4591, 0.7569], ["O", 0.8513, 0.0458, 0.902], ["O", 0.599, 0.6456, 0.4704], ["O", 0.934, 0.8872, 0.4628], ["O", 0.065, 0.3932, 0.8608], ["O", 0.4994, 0.7617, 0.7339], ["In", 0.2029, 0.7692, 0.9276], ["O", 0.6751, 0.1139, 0.9752], ["O", 0.545, 0.5236, 0.5918], ["O", 0.1514, 0.3048, 0.5719], ["In", 0.2559, 0.0037, 0.8537], ["O", 0.5126, 0.1509, 0.6456], ["O", 0.9187, 0.2508, 0.8129], ["O", 0.674, 0.5342, 0.9577], ["O", 0.8883, 0.8023, 0.7156], ["O", 0.6923, 0.3503, 0.6628], ["Ta", 0.881, 0.341, 0.5182], ["O", 0.4565, 0.9085, 0.4801], ["O", 0.25, 0.2404, 0.4929], ["In", 0.8828, 0.3897, 0.8529], ["In", 0.3839, 0.3829, 0.82], ["Ta", 0.8594, 0.9631, 0.6837], ["O", 0.6529, 0.7907, 0.7954], ["O", 0.5622, 0.91, 0.6457], ["Ta", 0.1631, 0.4803, 0.9046], ["O", 0.0986, 0.0899, 0.8803], ["O", 0.2625, 0.5674, 0.9441], ["O", 0.011, 0.2899, 0.6465], ["Ta", 0.8229, 0.6179, 0.5509], ["O", 0.7576, 0.2523, 0.493], ["O", 0.1601, 0.0719, 0.8009], ["O", 0.8409, 0.6816, 0.497], ["In", 0.5798, 0.7827, 0.5098], ["In", 0.6015, 0.3288, 0.724], ["In", 0.7031, 0.6961, 0.9283], ["O", 0.7557, 0.3191, 0.8905], ["In", 0.9011, 0.8956, 0.526], ["In", 0.0436, 0.2086, 0.7008], ["O", 0.2233, 0.3035, 0.7901]]}, "structure_after_r2scan": {"lattice_angstrom": [[11.347, 0.0, 0.0], [0.0, 11.347, 0.0], [0.0, 0.0, 32.119]], "sites_fractional": [["Al", 0.0127, 0.9894, 0.4364], ["Ga", 0.2071, 0.1986, 0.4392], ["Al", 0.011, 0.5139, 0.439], ["Ga", 0.2107, 0.723, 0.4459], ["Al", 0.5109, 0.9944, 0.4404], ["Ga", 0.7099, 0.217, 0.4361], ["Al", 0.5262, 0.5281, 0.4518], ["Ga", 0.7882, 0.7766, 0.4499], ["As", 0.1229, 0.3656, 0.3984], ["As", 0.3721, 0.1168, 0.3989], ["As", 0.1306, 0.8627, 0.3936], ["As", 0.3709, 0.6204, 0.4053], ["As", 0.6175, 0.3817, 0.4007], ["As", 0.872, 0.1205, 0.3983], ["As", 0.6348, 0.8665, 0.3976], ["As", 0.8753, 0.6315, 0.3974], ["Al", 0.9948, 0.2486, 0.3536], ["Ga", 0.252, 0.9964, 0.3525], ["Al", 0.9971, 0.7475, 0.3517], ["Ga", 0.2518, 0.4965, 0.356], ["Al", 0.4953, 0.251, 0.355], ["Ga", 0.7483, 0.9964, 0.3531], ["Al", 0.497, 0.7463, 0.3565], ["Ga", 0.7504, 0.5006, 0.3548], ["As", 0.1246, 0.125, 0.3091], ["As", 0.3754, 0.375, 0.3091], ["As", 0.1246, 0.625, 0.3091], ["As", 0.3754, 0.875, 0.3091], ["As", 0.6246, 0.125, 0.3091], ["As", 0.8754, 0.375, 0.3091], ["As", 0.6246, 0.625, 0.3091], ["As", 0.8754, 0.875, 0.3091], ["Al", 0.0, 0.0, 0.265], ["Ga", 0.25, 0.25, 0.265], ["Al", 0.0, 0.5, 0.265], ["Ga", 0.25, 0.75, 0.265], ["Al", 0.5, 0.0, 0.265], ["Ga", 0.75, 0.25, 0.265], ["Al", 0.5, 0.5, 0.265], ["Ga", 0.75, 0.75, 0.265], ["As", 0.1246, 0.375, 0.2208], ["As", 0.3754, 0.125, 0.2208], ["As", 0.1246, 0.875, 0.2208], ["As", 0.3754, 0.625, 0.2208], ["As", 0.6246, 0.375, 0.2208], ["As", 0.8754, 0.125, 0.2208], ["As", 0.6246, 0.875, 0.2208], ["As", 0.8754, 0.625, 0.2208], ["Al", 0.0, 0.25, 0.1766], ["Ga", 0.25, 0.0, 0.1766], ["Al", 0.0, 0.75, 0.1766], ["Ga", 0.25, 0.5, 0.1766], ["Al", 0.5, 0.25, 0.1766], ["Ga", 0.75, 0.0, 0.1766], ["Al", 0.5, 0.75, 0.1766], ["Ga", 0.75, 0.5, 0.1766], ["As", 0.1246, 0.125, 0.1325], ["As", 0.3754, 0.375, 0.1325], ["As", 0.1246, 0.625, 0.1325], ["As", 0.3754, 0.875, 0.1325], ["As", 0.6246, 0.125, 0.1325], ["As", 0.8754, 0.375, 0.1325], ["As", 0.6246, 0.625, 0.1325], ["As", 0.8754, 0.875, 0.1325], ["Al", 0.9946, 0.0061, 0.0897], ["Ga", 0.249, 0.2561, 0.0855], ["Al", 0.9944, 0.5071, 0.0863], ["Ga", 0.249, 0.7523, 0.0896], ["Al", 0.4965, 0.0061, 0.0877], ["Ga", 0.7485, 0.251, 0.0882], ["Al", 0.5012, 0.4954, 0.0856], ["Ga", 0.7485, 0.7484, 0.0878], ["As", 0.1235, 0.3951, 0.0391], ["As", 0.3757, 0.129, 0.0402], ["As", 0.1137, 0.87, 0.0498], ["As", 0.3793, 0.6377, 0.0419], ["As", 0.612, 0.3545, 0.0424], ["As", 0.8963, 0.1481, 0.0461], ["As", 0.6275, 0.8811, 0.0438], ["As", 0.8679, 0.6309, 0.0392], ["Al", 0.9967, 0.3126, 0.9829], ["Ga", 0.2494, 0.9783, 0.007], ["Al", 0.9515, 0.7637, 0.9818], ["Ga", 0.2056, 0.5776, 0.0007], ["Al", 0.5293, 0.1941, 0.9845], ["Ga", 0.7758, 0.0081, 0.0097], ["Al", 0.4768, 0.7874, 0.9983], ["Ga", 0.7513, 0.4726, 0.0033], ["O", 0.8111, 0.5545, 0.6099], ["In", 0.5821, 0.3832, 0.5479], ["In", 0.699, 0.7298, 0.7327], ["O", 0.4314, 0.1107, 0.9485], ["In", 0.6792, 0.8932, 0.5949], ["In", 0.6061, 0.4292, 0.9087], ["In", 0.6795, 0.0762, 0.5201], ["O", 0.9559, 0.7348, 0.5628], ["O", 0.0017, 0.5319, 0.7777], ["O", 0.1189, 0.0726, 0.4629], ["O", 0.8486, 0.3582, 0.9774], ["O", 0.3544, 0.87, 0.9789], ["Ta", 0.0214, 0.379, 0.6002], ["O", 0.1011, 0.6274, 0.885], ["O", 0.5202, 0.4746, 0.7042], ["O", 0.439, 0.7636, 0.5537], ["In", 0.3172, 0.3818, 0.518], ["In", 0.5318, 0.9207, 0.7706], ["In", 0.2971, 0.1431, 0.7653], ["O", 0.697, 0.7269, 0.5634], ["O", 0.1516, 0.0035, 0.9602], ["In", 0.6341, 0.5067, 0.6468], ["In", 0.4544, 0.5762, 0.7515], ["In", 0.8582, 0.6716, 0.6551], ["O", 0.311, 0.5141, 0.7826], ["O", 0.5612, 0.5494, 0.8032], ["In", 0.0459, 0.8561, 0.6064], ["In", 0.385, 0.2556, 0.9113], ["In", 0.0752, 0.2209, 0.8325], ["Ta", 0.8718, 0.4533, 0.7471], ["O", 0.3907, 0.0066, 0.8004], ["O", 0.2099, 0.78, 0.501], ["O", 0.079, 0.4029, 0.947], ["O", 0.8714, 0.5252, 0.6974], ["O", 0.3547, 0.6268, 0.6476], ["O", 0.7187, 0.8845, 0.4939], ["In", 0.5094, 0.1401, 0.8334], ["O", 0.9799, 0.1777, 0.9539], ["O", 0.1834, 0.7137, 0.5949], ["O", 0.9113, 0.9207, 0.9759], ["O", 0.1108, 0.8612, 0.7498], ["O", 0.8687, 0.0271, 0.8139], ["In", 0.1687, 0.9467, 0.6982], ["Ta", 0.6836, 0.6397, 0.8269], ["O", 0.043, 0.8649, 0.9013], ["O", 0.1137, 0.4949, 0.6326], ["O", 0.109, 0.602, 0.4674], ["O", 0.5104, 0.32, 0.8616], ["O", 0.6745, 0.6692, 0.6728], ["In", 0.134, 0.1256, 0.5315], ["O", 0.4809, 0.4436, 0.495], ["O", 0.8004, 0.0046, 0.5631], ["O", 0.6409, 0.2143, 0.5701], ["Ta", 0.5677, 0.0387, 0.6794], ["In", 0.3289, 0.8937, 0.5278], ["In", 0.7933, 0.2046, 0.9403], ["O", 0.6033, 0.1061, 0.4607], ["O", 0.7441, 0.4692, 0.5318], ["O", 0.6449, 0.0565, 0.8007], ["O", 0.8316, 0.8514, 0.6347], ["O", 0.8705, 0.3167, 0.5769], ["O", 0.554, 0.7939, 0.9498], ["O", 0.8279, 0.5685, 0.8503], ["O", 0.5688, 0.0106, 0.8782], ["In", 0.9401, 0.7214, 0.8745], ["In", 0.7885, 0.1528, 0.7738], ["In", 0.4329, 0.7878, 0.6738], ["O", 0.4513, 0.2571, 0.7746], ["In", 0.7661, 0.2243, 0.6199], ["O", 0.7717, 0.5855, 0.7706], ["O", 0.3335, 0.1641, 0.8587], ["O", 0.102, 0.7105, 0.9793], ["O", 0.312, 0.8698, 0.8909], ["In", 0.4523, 0.1317, 0.5795], ["O", 0.2941, 0.0503, 0.5568], ["O", 0.0534, 0.9648, 0.555], ["O", 0.2918, 0.402, 0.883], ["O", 0.9834, 0.2184, 0.5131], ["O", 0.2604, 0.5303, 0.5462], ["O", 0.6268, 0.1409, 0.7215], ["O", 0.5119, 0.3234, 0.9513], ["Ta", 0.1797, 0.6395, 0.653], ["O", 0.0342, 0.7289, 0.6556], ["O", 0.2529, 0.816, 0.6685], ["O", 0.1563, 0.601, 0.7125], ["O", 0.6923, 0.9195, 0.7149], ["O", 0.5508, 0.9864, 0.5571], ["O", 0.9842, 0.4916, 0.5524], ["O", 0.7391, 0.0566, 0.6519], ["In", 0.4601, 0.9417, 0.9248], ["O", 0.878, 0.7012, 0.9377], ["In", 0.3867, 0.6121, 0.5821], ["O", 0.4188, 0.3011, 0.5625], ["O", 0.4443, 0.9724, 0.713], ["O", 0.7504, 0.7835, 0.8681], ["In", 0.1147, 0.642, 0.5343], ["O", 0.7514, 0.3332, 0.7518], ["O", 0.8954, 0.0803, 0.723], ["O", 0.0116, 0.977, 0.6627], ["O", 0.9219, 0.4275, 0.4698], ["O", 0.6069, 0.5989, 0.8788], ["O", 0.011, 0.3474, 0.7311], ["O", 0.1919, 0.1241, 0.7107], ["In", 0.0139, 0.9398, 0.7972], ["Ta", 0.0107, 0.0178, 0.9303], ["In", 0.7405, 0.9693, 0.8578], ["In", 0.0214, 0.7025, 0.7518], ["O", 0.9756, 0.7688, 0.8124], ["In", 0.1562, 0.4477, 0.7555], ["O", 0.8441, 0.0484, 0.9056], ["O", 0.6067, 0.6495, 0.4669], ["O", 0.9287, 0.8838, 0.4622], ["O", 0.0578, 0.3876, 0.864], ["O", 0.495, 0.7463, 0.7335], ["In", 0.1969, 0.7667, 0.9269], ["O", 0.6695, 0.1177, 0.9772], ["O", 0.5389, 0.5144, 0.5921], ["O", 0.1294, 0.2828, 0.5785], ["In", 0.2466, 0.0038, 0.8549], ["O", 0.4851, 0.1335, 0.6439], ["O", 0.9074, 0.2751, 0.8086], ["O", 0.6721, 0.5352, 0.9571], ["O", 0.8777, 0.7928, 0.7165], ["O", 0.6752, 0.334, 0.6602], ["Ta", 0.8768, 0.3372, 0.5145], ["O", 0.4497, 0.9034, 0.4786], ["O", 0.2372, 0.2447, 0.4932], ["In", 0.8776, 0.3962, 0.8565], ["In", 0.3724, 0.3771, 0.8209], ["Ta", 0.8439, 0.9485, 0.6853], ["O", 0.6492, 0.7848, 0.7948], ["O", 0.5548, 0.8921, 0.6433], ["Ta", 0.1564, 0.4802, 0.9052], ["O", 0.0907, 0.0924, 0.881], ["O", 0.255, 0.5754, 0.9438], ["O", 0.9558, 0.2738, 0.6444], ["Ta", 0.8163, 0.6139, 0.5501], ["O", 0.7489, 0.2479, 0.493], ["O", 0.1491, 0.0648, 0.8017], ["O", 0.8398, 0.6789, 0.4971], ["In", 0.5722, 0.7802, 0.5085], ["In", 0.5838, 0.3146, 0.7212], ["In", 0.6965, 0.698, 0.9283], ["O", 0.7503, 0.3208, 0.8925], ["In", 0.899, 0.8882, 0.5252], ["In", 0.0252, 0.1945, 0.6961], ["O", 0.2088, 0.2982, 0.7923]]}, "definitions": "The barrier for holes is the channel's valence edge less the insulator's, and that for electrons is the insulator's conduction edge less the channel's. By our own rule, the glass's valence edge passes over one filled level for every 20 anions, which in oxides usually puts it 0.2 to 0.7 eV under the highest, and with nitrogen can put it further. Its conduction edge passes over up to as many empty levels that are spread over fewer than ten atoms.", "notes_on_the_results": {"why_null": "Most of this design's stacks have no gap, so charge can cross their interfaces and pin the line-up. The mean barriers are left null, as are those of each stack with no gap."}, "run_times": ["r²SCAN and HSE06 on the channel's crystal in our DFT code (8 atoms): 41 s on 16 vCPUs (AMD EPYC).", "melt, quench and vibrations of the glass with PET-MAD, 6 runs (108 atoms): 2,632 to 2,988 s each on 4 vCPUs (AMD EPYC).", "r²SCAN relaxation of the glass in our DFT code, 6 runs (108 atoms): 119 to 1,068 s each on 16 vCPUs (AMD EPYC, Intel Xeon).", "levels of the glass in our DFT code, once with HSE06 and twice with dielectric-dependent PBE0, 6 runs (108 atoms): 270 to 510 s each on 16 vCPUs (AMD EPYC, Intel Xeon).", "melt and quench of the insulator on the channel with PET-MAD, 10 runs (235 atoms): 576 to 1,310 s each on 16 vCPUs (AMD EPYC, Intel Xeon).", "r²SCAN relaxation of the stack in our DFT code, 10 runs (235 atoms): 218 to 436 s each on 16 vCPUs (AMD EPYC, Intel Xeon)."]}